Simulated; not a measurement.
{"formula": "BaCuGaP2", "space_group": "C2/m", "property": "band gap", "method": {"name": "HSE06, without phonons or spin–orbit coupling, but for the values that name the coupling", "program": "dft", "known_error": "In our tests on 80 compounds of Cu or Ag, HSE06 missed the measured gap by 0.35 eV on average, and was usually too narrow."}, "notes": ["HSE06's band edges were sought on its k-mesh, at points where the ground state's bands lie at or near their edges, and where its own levels pointed to a narrower gap. So a place that symmetry doesn't fix is usually taken from those bands, and is only rough.", "The change that spin–orbit coupling makes to the gap is from HSE06 made self-consistent with it.", "Coordinates of k are in the reciprocal axes of the conventional cell."], "values": {"band_gap_eV": 0.5, "gap_type": "indirect", "valence_top_at": "zone-boundary point k = (0, 0, 0.5)", "conduction_bottom_at": "near k = (0.83, 0, 0.17)", "least_direct_gap_eV": 0.66, "least_direct_gap_at": "near k = (0.75, 0, 0.25)", "band_gap_with_spin_orbit_eV": 0.5, "least_direct_gap_with_spin_orbit_eV": 0.66}, "structure": {"cell": {"a": 12.306, "b": 4.018, "c": 9.104, "beta": 98.49}, "sites": [["Ba", "4i", 0.1578, 0, 0.1813], ["Cu", "4i", 0.1675, 0, 0.5679], ["Ga", "4i", 0.4438, 0, 0.3247], ["P", "4i", 0.1196, 0, 0.8172], ["P", "4i", 0.369, 0, 0.5644]], "relaxed_in": "r²SCAN", "starting_structure": "a calculated one from the Alexandria database"}, "ground_state": {"method": "r²SCAN", "program": "dft", "energy_above_hull_meV_per_atom": 45, "band_gap_eV": 0.1, "magnetic_order": "none"}, "run_times": {"this_property": ["HSE06 single point with band energies, 7 runs (10 atoms): from 17 s (30 k-points, bands at 5 k-points) to 54 s (96 k-points, bands at 10 k-points) on 16 vCPUs, summing to 3.1 min.", "r²SCAN+SOC single point with band energies (10 atoms, 60 k-points, with a search for the band edges over many further k-points): 15 s on 16 vCPUs (AMD EPYC).", "HSE06+SOC single point with band energies, 3 runs (10 atoms, 30 k-points): from 74 s (bands at 3 k-points) to 2.1 min (bands at 10 k-points) on 16 vCPUs (AMD EPYC), summing to 5.3 min.", "Together these used 2.3 vCPU-hours."]}}